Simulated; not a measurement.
{"formula": "Co3PtSe8", "space_group": "C2/m", "property": "relaxed structure and formation energy", "method": {"name": "r²SCAN+rVV10", "program": "dft", "known_error": "On layered crystals in our tests, it missed measured formation enthalpies by 0.08 eV per atom and volumes by 1.9% on average. Its competing phases and elements may have used any of our builds. Put on one zero, their energies agreed within 0.13 meV per atom in nine of ten, but about one magnetic run in fifty ended in another state."}, "notes": ["A learned potential took the relaxation's first steps, and DFT finished it. No distortion of lower symmetry was looked for, except any that an order of spins or orbitals brings, so the crystal may be unstable against one.", "The values with spin–orbit coupling rest on a further run, with no atom moved. All the others leave it out.", "The hull is built from a list of measured and predicted phases of these elements, in the same method. Most of those were relaxed by a learned potential and then loosely by DFT, which in a few left the potential's cell as it was.", "In our tests the cohesive energies of 22 transition metals missed by 0.4 eV per atom on average, and a compound carries its elements' errors in proportion.", "The states at the Fermi level are averaged over about 0.1 eV.", "A label such as Co1 counts that element's sites, in the structure's order.", "The formation energy is relative to ferromagnetic fcc Co (lower in r²SCAN+rVV10 than its usual form), fcc Pt and trigonal Se.", "Our list of phases has no other structure of this formula, so none was compared."], "structure": {"cell": {"a": 10.081, "b": 7.115, "c": 7.927, "beta": 129.09}, "sites": [["Co", "2a", 0, 0, 0], ["Co", "4f", 0.25, 0.25, 0.5], ["Pt", "2b", 0, 0.5, 0], ["Se", "4i", 0.048, 0, 0.3361], ["Se", "4i", 0.4479, 0, 0.6493], ["Se", "8j", 0.2105, 0.2387, 0.1722]], "relaxed_in": "r²SCAN+rVV10", "before_relaxation": {"source": "a calculated one from the Alexandria database", "space_group": "C2/m", "cell": {"a": 10.206, "b": 7.192, "c": 8.024, "beta": 129.06}, "sites": [["Co", "2a", 0, 0, 0], ["Co", "4f", 0.25, 0.25, 0.5], ["Pt", "2b", 0, 0.5, 0], ["Se", "4i", 0.0492, 0, 0.3354], ["Se", "4i", 0.446, 0, 0.6481], ["Se", "8j", 0.2097, 0.2378, 0.1733]]}}, "values": {"formation_energy_eV_per_atom": -0.335, "energy_above_hull_meV_per_atom": 49, "cohesive_energy_eV_per_atom": 3.89, "band_gap_eV": 0.0, "states_at_fermi_level_per_eV_per_atom": 0.52, "unenhanced_sommerfeld_coefficient_mJ_per_K2_per_mol_of_atoms": 1.21, "density_g_per_cm3": 7.55, "volume_Å3_per_atom": 18.39, "magnetic_order": "none", "formation_energy_with_spin_orbit_eV_per_atom": -0.334, "band_gap_with_spin_orbit_eV": 0.0, "states_at_fermi_level_with_spin_orbit_per_eV_per_atom": 0.48, "dimensions_of_bonding": 2, "is_polar": false, "nearest_neighbours_Å": {"Co–Se": 2.36, "Pt–Se": 2.48}, "neighbours": {"Co1": "6 Se (4 at 2.37 and 2 at 2.39 Å) [CoSe₆ octahedron, angles 83 to 97°]", "Co2": "6 Se (2 at 2.36, 2 at 2.37 and 2 at 2.38 Å) [CoSe₆ octahedron, angles 83 to 97°]", "Pt": "6 Se at 2.48 Å [PtSe₆ octahedron, angles 83 to 97°]", "Se1": "3 Co (2 at 2.38 and 1 at 2.39 Å)", "Se2": "2 Co at 2.36 Å and 1 Pt at 2.48 Å", "Se3": "2 Co at 2.37 Å and 1 Pt at 2.48 Å"}, "shortest_distances_of_other_pairs_Å": {"Co–Co": 3.55, "Co–Pt": 3.55}, "lowest_mixture_of_other_formulas": [{"formula": "CoSe2", "space_group": "Pnnm", "share_of_atoms": 0.75, "formation_energy_eV_per_atom": -0.363, "structure_is_from": "the Materials Project"}, {"formula": "PtSe2", "space_group": "P-3m1", "share_of_atoms": 0.25, "formation_energy_eV_per_atom": -0.443, "structure_is_from": "the Materials Project"}], "energy_above_that_mixture_meV_per_atom": 49}, "notes_on_the_results": {"notes": ["Through its 6 Se, each Co shares edges with 4 Co and 2 Pt. Through its 6 Se, Pt shares edges with 6 Co.", "The strongest bonds, judged by their lengths, form layers, and the shortest contact between those is Se–Se at 3.14 Å.", "No lower state came from starting with parallel or opposed spins."]}, "run_times": {"relaxation_and_ground_state": ["The learned potential PET-OMat, first guess at the structure, which DFT may not use (12 atoms): 8 s on 4 vCPUs (Intel Xeon).", "r²SCAN+rVV10 single point (12 atoms, 45 k-points, spin-polarised): 25 s on 4 vCPUs (AMD EPYC).", "r²SCAN+rVV10 single point, 15 runs (light settings): from 7 s (12 atoms, 192 k-points) to 59 s (12 atoms, 192 k-points, spin-polarised) on 16 vCPUs, summing to 6.3 min.", "r²SCAN+rVV10 relaxation, 2 runs (12 atoms): 23 s (180 k-points, 7 steps) and 24 s (384 k-points, 5 steps) on 16 vCPUs (AMD EPYC).", "r²SCAN+rVV10 single point with band energies (12 atoms, 192 k-points, bands at 303 k-points): 22 s on 16 vCPUs (AMD EPYC).", "r²SCAN+rVV10 single point with density of states (12 atoms, 80 k-points, 640-point k-mesh for the density of states): 12 s on 16 vCPUs (AMD EPYC).", "r²SCAN+rVV10+SOC single point with density of states (12 atoms, 80 k-points, 640-point k-mesh for the density of states): 65 s on 16 vCPUs (AMD EPYC).", "Together these used 2.4 vCPU-hours."]}}